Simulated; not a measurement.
{"formula": "Li4YPu3S8", "space_group": "R-3m", "property": "magnetic ordering temperature, exchange couplings and magnons", "method": {"name": "r²SCAN fit to collinear orders' energies, with a classical Monte Carlo", "program": "The DFT code and UppASD 6.0.2", "known_error": "Our tests had too few crystals with such spins to give its error."}, "notes": ["The couplings are from the energies of collinear orders, with the relaxed crystal held. 14 runs were made, in cells of up to 32 atoms. The k-meshes have 30 to 64 points.", "The Curie–Weiss temperature is much rougher than an ordering temperature, and can have the wrong sign where couplings compete.", "With the same couplings, quantum spins S would have mean-field and Curie–Weiss temperatures (S + 1)/S times as large as these classical ones.", "The remaining notes are on the crystal's structure and ground state.", "A partly filled 5f shell has several states in r²SCAN, and a calculation can end in one that is up to 0.1 eV per atom above the lowest, with another gap and another ranking of the magnetic orders.", "r²SCAN puts the filled 5f levels of plutonium too high and the empty ones too low, so the real gap may be much wider than r²SCAN's.", "With spin–orbit coupling a gap in r²SCAN is usually too narrow, so it needn't be nearer the real one than the gap without.", "r²SCAN can choose the wrong magnetic order, or give one to a crystal that really has none."], "caution": "Some of these results are doubtful; see the notes after them.", "values": {"curie_temperature_K": null}, "structure": {"cell": {"a": 7.979, "c": 18.493}, "sites": [["Li", "3a", 0, 0, 0], ["Li", "9e", 0.5, 0, 0], ["Y", "3b", 0, 0, 0.5], ["Pu", "9d", 0.5, 0, 0.5], ["S", "6c", 0, 0, 0.2511], ["S", "18h", 0.1644, 0.8356, 0.5837]], "relaxed_in": "r²SCAN", "starting_structure": "a calculated one from the Alexandria database"}, "ground_state": {"method": "r²SCAN", "program": "dft", "energy_above_hull_meV_per_atom": 7, "magnetic_order": "ferromagnetic"}, "notes_on_the_results": {"notes": ["Because of the f moments of Pu, none of the figures below is given as a value.", "They are fitted to E = −Σ J e·e over pairs of unit vectors, so a positive J favours parallel spins. There are 7 couplings, out to 8.0 Å, which take in those of longer bonds. Of the couplings, 2 are too small to tell from none, and taken as none. The fit misses the energies by 0.25 meV per spin, where those energies span 25 meV per spin. So large a misfit could hide weak couplings that matter, so the results are rough. The spins are Pu 5.0 μB, by the orders' net moments. Spin–orbit coupling is left out, and the functional describes the f moments of Pu badly, so what follows may be far from the truth.", "The chief couplings in meV, each with the first atom's number of such neighbours: Pu–Pu +7.01 (4 at 3.99 Å), +0.17 (4 at 6.58 Å), +1.32 (4 at 6.91 Å), +1.57 (2 at 7.98 Å), +0.75 (4 at 7.98 Å).", "All of one atom's couplings add up to: Pu +40.1 meV.", "In the model this order is stable against every small turn, so no spiral, canting or other order lies lower.", "In a classical Monte Carlo (UppASD) it orders at 100 K, against 155 K in mean field. In one direction its order has next to no stiffness, since its layers or chains are hardly coupled or since couplings cancel, and a lone layer or chain of such spins never quite orders. So the Monte Carlo's figure is only an estimate: the temperature at which the order spreads across the finite sample that was simulated, or across one of its layers. Whether and where the real crystal orders would depend on its anisotropy and on quantum fluctuations, which are left out. The Curie–Weiss temperature is +155 K for these classical spins.", "Magnons, by UppASD's linear spin-wave theory without anisotropy: their band is 22 meV wide, and the stiffness D of ħω = Dq² is 39 meV Å², the geometric mean of three principal values that run from 5.1 to 110. That is an exchange stiffness A of 0.69 pJ/m.", "The remaining notes are on the crystal's structure and ground state.", "The ground state's moments on plutonium are the spins alone, without the orbital moments that spin–orbit coupling brings. The real moments on plutonium, and their order, may be quite different, or they may vanish."]}, "run_times": {"this_property": ["r²SCAN single point, 13 runs (spin-polarised): from 25 s (32 atoms, 32 k-points) to 15 min (32 atoms, 36 k-points) on 16 vCPUs (Intel Xeon), summing to 49 min.", "r²SCAN single point (16 atoms, 4×4×4 k-mesh, spin-polarised): 54 s on 4 vCPUs (Intel Xeon).", "UppASD, classical Heisenberg Monte Carlo temperature scan with the model's ground state and spin waves (3 spins and 27 couplings per cell, supercells of some thousands of spins): 21 s on 16 vCPUs (AMD EPYC).", "Together these used 13 vCPU-hours."]}}